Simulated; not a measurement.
{"formula": "LaBePuN3", "space_group": "P-1", "property": "refractive index and optical absorption", "method": {"name": "r²SCAN by independent particles, moved to HSE06's gap, without excitons, local fields, phonons or spin–orbit coupling", "program": "dft", "known_error": "In our test on PbTe, whose gap spin–orbit coupling nearly closes, this method falsely made it a solar cell of 28% efficiency."}, "notes": ["Spin–orbit coupling, which is left out, splits a partly filled f shell, and may change the gap and this spectrum markedly.", "The onsets share the error of HSE06's gap. We have no test on such magnets, and in our tests on four magnetic dioxides of actinides HSE06 missed the measured gap by 0.3 eV on average.", "The remaining notes are on the crystal's structure and ground state.", "A partly filled 5f shell has several states in r²SCAN, and a calculation can end in one that is up to 0.1 eV per atom above the lowest, with another gap and another ranking of the magnetic orders. An order of the 5f electrons can distort a crystal far more here than it really does: in our tests it strained a cubic one by 3.5%.", "r²SCAN puts the filled 5f levels of plutonium too high and the empty ones too low, so the real gap may be much wider than r²SCAN's.", "The ground state's two gaps alone don't show whether spin–orbit coupling has inverted the bands.", "With spin–orbit coupling a gap in r²SCAN is usually too narrow, unless the bands are inverted, so it needn't be nearer the real one than the gap without.", "r²SCAN can choose the wrong magnetic order, or give one to a crystal that really has none."], "caution": "Some of these results are doubtful; see the notes after them.", "structure": {"cell": {"a": 6.942, "b": 6.985, "c": 7.391, "alpha": 88.45, "beta": 77.57, "gamma": 87.32}, "sites": [["La", "2i", 0.2243, 0.349, 0.3146], ["La", "2i", 0.2262, 0.8474, 0.3141], ["Be", "2i", 0.3886, 0.0923, 0.5618], ["Be", "2i", 0.3891, 0.5908, 0.5624], ["Pu", "2i", 0.181, 0.3739, 0.8407], ["Pu", "2i", 0.1814, 0.8741, 0.8398], ["N", "2i", 0.149, 0.1147, 0.0708], ["N", "2i", 0.1496, 0.134, 0.6274], ["N", "2i", 0.15, 0.6297, 0.6272], ["N", "2i", 0.1507, 0.6153, 0.0684], ["N", "2i", 0.4981, 0.9063, 0.661], ["N", "2i", 0.4985, 0.5931, 0.3389]], "relaxed_in": "r²SCAN", "starting_structure": "a calculated one from the Alexandria database"}, "values": {"refractive_index_at_long_wavelengths": 2.88, "electronic_permittivity": 8.29, "refractive_index_at_589_nm": 3.32, "refractive_index_at_589_nm_by_polarisation": {"at 34° from a": 2.88, "at 28° from b": 3.49, "at 43° from c": 3.57}, "birefringence_at_long_wavelengths": 0.297, "birefringence_at_589_nm": 0.695, "abbe_number": null, "onset_of_direct_absorption_at_1_per_μm_eV": 1.62, "onset_above_band_gap_eV": 0.28, "onset_of_direct_absorption_at_10_per_μm_eV": 1.85, "direct_absorption_at_589_nm_per_μm": 18, "efficiency_of_an_ideal_solar_cell_0.5_μm_thick_by_direct_absorption_percent": 24.1}, "ground_state": {"method": "r²SCAN", "program": "dft", "energy_above_hull_meV_per_atom": 20, "magnetic_order": "ferromagnetic"}, "notes_on_the_results": {"notes": ["Spin–orbit coupling takes much of r²SCAN's gap, so this spectrum, which lacks it, may be far from the real one.", "Every transition is moved up by 1.07 eV, which makes the least direct gap 1.54 eV, as in HSE06. The band gap in HSE06 is 1.34 eV, and without phonons nothing is absorbed between the two. The calculated cell is nearly 2 copies of a smaller one, whose bands it folds together, so the least direct gap here may be an indirect gap of that smaller cell.", "The transition across r²SCAN's least direct gap, at Γ in this cell's folded zone, is forbidden or nearly so: its Kane energy 2|p|²/m is under 0.01 eV. The first transition at that point whose mean Kane energy is 1 eV or more lies 2.26 eV higher.", "Some polarisation reaches 1 per μm at 1.60 eV, and at 1.71 eV all of them do, a spread of 0.11 eV. The first polarisation lies at 37° from b and the last at 22° from c, 86° apart.", "Up to 9 eV, the mean ε₂, smoothed by 0.1 eV, has peaks of 5.7 at 2.3 eV and 7.1 at 6.1 eV.", "Light of 589 nm lies above the direct gap, so the index there is the real part of a complex one, which we haven't tested and which can change fast with the wavelength. The mean index doesn't rise from 656 nm to 486, where it is 3.50 and 2.80, so it has no Abbe number.", "Sunlight (AM1.5G) offers 35.0 mA/cm² above the band gap of 1.34 eV, of which a film 500 nm thick on a mirror, with no reflection at its front, absorbs 25.2 by direct transitions. With only the radiative loss of a perfect absorber with that gap, a film's efficiency would be 24.1%. That is as uncertain as the absorption near the edge.", "The shift exceeds the gap that it corrects, so the strength of the absorption near the edge is uncertain. Where that absorption is strong, the index is uncertain too, even at long wavelengths. In a magnet one shift for all transitions is crude, and those within an ion's own shell, which colour many such crystals, are missing. With Pu, spin–orbit coupling could lower the edge by anything from almost nothing to about 1.2 eV, and no value from this spectrum is corrected for that. If p, d or f levels of Pu form a band edge, spin–orbit coupling mixes them, which can brighten a weak or forbidden transition, though not one that parity forbids, and can shrink the spread between polarisations. r²SCAN misplaces the f levels of La and Pu, so the transitions from or to them are unreliable.", "The remaining notes are on the crystal's structure and ground state.", "The crystal's relaxation began in space group P2_1/m with 12 atoms in the primitive cell, and didn't keep that symmetry.", "The ground state's moments on plutonium are the spins alone, without the orbital moments that spin–orbit coupling brings. The real moments on plutonium, and their order, may be quite different, or they may vanish."]}, "run_times": {"this_property": ["HSE06 single point with band energies, 2 runs (24 atoms, 3×3×3 k-mesh, bands at 10 k-points, spin-polarised): 30 to 41 min each on 16 vCPUs (Intel Xeon).", "PBEsol+U single point, 2 runs (24 atoms, 8 k-points, spin-polarised): 37 to 98 s each on 4 vCPUs (Intel Xeon).", "PBEsol+U search for the lowest filling of the orbitals (24 atoms, 8 k-points, spin-polarised, light settings): 4.9 min on 4 vCPUs (Intel Xeon).", "r²SCAN single point with independent-particle optics, 2 runs (24 atoms, 120 k-points, spin-polarised): 8.3 min (1 k-point for the optics, 124 empty bands) and 32 min (170 empty bands, k·p interpolation between the k-points) on 16 vCPUs (Intel Xeon).", "Together these used 30 vCPU-hours."]}}